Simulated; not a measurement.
{"film": "amorphous In–W oxide (In:W = 14:1)", "defect": "one added H", "series": "Added H atoms in amorphous In–W oxide (In:W = 14:1), from site to site", "method": "Plane-wave PAW DFT in our DFT code, at the one k-point (¼, ¼, ¼) and at the film's own fixed lattice. r²SCAN found the structures, with the middle of a smooth cutoff at 330 eV in the searches and then at 540 eV. HSE06, DD-PBE0 and HISS are single points at those structures, at 510 eV. DD-PBE0 has 1/ε∞ = 0.24 of exact exchange, by the film's calculated ε∞, and HISS is a double range-separated hybrid. An even number of electrons was relaxed without spin, and then tested for a lower magnetic state in r²SCAN, but in the hybrids' single points only at saddles with a narrow gap, and where W has about a fifth or more of r²SCAN's highest filled level. \"HSE06, relaxed\" is no single point, but has each structure converged again in HSE06. At each charge DFT relaxed starting structures about the site, and for a full shell that stayed there a learned potential proposed more. The lowest form at the site was taken, which needn't be the lowest in the cell. Where hops were searched, it then settled, step by step, into any lower minimum that it reaches with its electrons kept, either over less than 0.2 eV or, if that minimum is no hop away, by a way no higher than its lowest hop. Values are for the settled form unless they say otherwise. No search was made for single electrons on one or two W ions, which r²SCAN may not hold. H was searched throughout one sphere, of radius 3.5 Å about an O, so its forms lie at different places. At +1 it's a hydroxyl. At −1 it was searched as H⁻ on metal, and separately as a hydroxyl beside two electrons that metals trap within 4.2 Å of the H, and a level takes the lower of those in each method unless it says otherwise. That second search mostly began by drawing two metals together as the O between them made way, or by making room for a lone pair on any Sn, Sb or Ge. It had no learned potential, hops or settling, so how fast its form arises is unknown, and charge 0 wasn't started from it. A hop moves an O or H by over 1.5 Å to another site, or changes what an H is bonded to. It keeps any trapped electrons at every minimum and saddle on its way, and in r²SCAN has a barrier back of at least 0.15 eV. Its barrier is r²SCAN's highest saddle over the start, with no zero-point energy or correction for images. Where it has several, those within 0.1 eV of that one were tested too, and some lower ones, as where its prefactor is large. Its rate adds the waiting time over any of them that lengthens the wait by a quarter or more in some method. An untested one may still be the slowest. A rate is along that one way, and counts no time in any minimum but the start. A hop's end may fall further. A single hop may be undone, so these aren't the activation energies of diffusion. Climbing-image nudged elastic bands (NEBs) ran towards the likeliest neighbouring minima. A saddle was sought at each hump, and any that converged was relaxed down both sides, until saddles, or NEBs with no hump, joined the two ends, or a few rounds had run. The lowest hops found are given, with each sort of end in turn. Rates are from harmonic transition-state theory with quantum modes and no thermal expansion, times Skodje and Truhlar's tunnelling factor for a parabolic barrier. A prefactor is one saddle's rate divided by exp(−barrier/kT), so it includes the zero-point energy, which the barrier leaves out. Every method's rate has r²SCAN's prefactor, in which any other mode within 15 cm⁻¹ of zero counts as 15. The modes are the whole cell's, at the lower cutoff. Structures and charges are r²SCAN's. A metal counts as bonded to O and to H within 2.65 and 2.45 Å for In and 2.55 and 2.25 Å for W. A bond to O is broken or made if it passes that by 0.15 Å on both sides. Coordinates are in Å from the O, the vacant site, the H or the middle of two H.", "film's_making": "The film is modelled by 6 cubic and periodic cells of 156 atoms, with no surface and no hydrogen of their own. They're fully oxidised (In at +3, W at +6), so no cation dopes them, and they have no carriers. A learned potential cooled each from a melt, at 30 K/ps from 1,900 to 700 K, at no pressure. Its cations began mixed at random, and cells so small can't show whether they would separate. 1 more of this film's cells was dropped for beginning to crystallise. r²SCAN relaxed the cells to zero pressure, though a cube keeps a shear stress, mostly of 1 to 2 GPa, and aged them: it put a vacancy (neutral, and +2) or a proton at each O, or a hydride beside each metal atom, relaxed, undid that and relaxed again, and kept forms that were over 0.04 eV lower with no O–O or metal–metal bond. A wider search can still find lower ones. A sputtered or ALD film isn't made so, and its structure may differ.", "known_errors": "A random sample of defects was repeated, across some tens of amorphous oxides of In or Sn with various other cations. At the same structures, 55 r²SCAN barriers differed in VASP by 0.04 eV (root mean square; 5% of their mean). Against the RPA at the same structures, 227 barriers differed by 14% of their mean in r²SCAN, 8% in HSE06, 7% in DD-PBE0 and 18% in HISS (root mean squares). On average r²SCAN's were 7% lower, and HISS's 7% higher. The following tests are of the same methods in amorphous In–Ga–Zn oxides, and not in this film. At 34 sites r²SCAN's search was repeated with twice the effort and another seed. Of their 50 lowest barriers, 37 stayed within 0.05 eV. The rest moved by a median of 24%, and three several-fold, mostly as the defect began in another form. At the full cutoff and with opposite finite differences, 12 hops' r²SCAN prefactors moved by 0.08 of a decade (root mean square; 20%), but the harmonic approximation itself wasn't tested. Converged again in cells eight times as large, in r²SCAN at the lower cutoff, 61 barriers moved by 0.10 eV (root mean square; 12% of their mean), and most where the defect rearranges the film widely. Nine more had saddles whose filled level lay over r²SCAN's conduction edge or within 0.3 eV of it, and at least four of those ionised. Even with their electrons kept at the defect, the nine fell by 25% on average (17% in HSE06 at those structures), and two by over 75%. ", "lab_check": "Nothing that this method gives for defects in this film has been checked against measurements. Against six measured amorphous oxides with Sn or Mg, HSE06's gaps were on average 31% too narrow, and HISS's and DD-PBE0's 12 and 15% off (root mean squares). What follows is of the same method in oxides of In, Ga and Zn alone. We found no measurement of single hops in a film, or of H⁻'s, so only H⁺'s long-range diffusion was tested. For H⁺ in crystalline In₂O₃, HSE06's diffusivity at 450 °C was 6 times the measured one, within our bar of 30 times, but its activation energy was 44% (0.21 eV) too high, which misses our bar of 25%. In amorphous InGaZnO₄, HSE06's diffusivity (a geometric mean of eight cells) was off from four measured ones by a factor of 12 (from the logarithms' root mean square), within the bar of 30, being about 12 times too low at 100 °C and 19 times too high at 400. Its activation energy was 54% (0.44 eV) over the slope through those four, which misses the bar of 25%, and the other methods' were 46 to 68% over. The search was widened after the first comparison, in which HSE06 had a factor of 14 and 61%. The four are from one study, by way of a later paper's figure, of films rich in H whose ratio we took to be 1:1:1, and don't lie on one line: deuterium's slope up to 200 °C is 0.89 eV, and H's from 300 °C is 1.29. In crystalline ZnO, where we set no bar as measured slopes disagree, HSE06's diffusivity at 300 °C was about 85 times two measured ones, which traps may lower. Models of films' anneals and transistors' drift that were built on like calculations have missed their tests against measurements.", "cell": {"atoms": "In56 W4 O96", "side_Å": 12.7, "film's_density_g/cm³": 7.04}, "site": "cell 4, site 98, an O that was chosen at random, apart from its cell's others", "charges": [{"charge": "+1", "start": {"hydrogen_is": "a hydroxyl", "hydrogen": [{"nearest_O_Å": 0.973, "next_O_Å": 2.04, "between_those_O_Å": 2.66, "nearest_O's_metals": "In at 2.22 Å (5 O), In at 2.24 Å (6 O), In at 2.26 Å (6 O)", "Bader_charge_e": 0.58}]}, "search": "46 relaxations at neighbouring places, 107 NEBs and 121 saddles", "hops": [{"hop": "the proton moves to another O", "saddles_on_the_way": 4, "at_the_highest": "H turns on its O", "H_moves_Å": [2.73], "film's_change": {"furthest_move": "In by 1.19 Å", "move_over_0.5_Å": "2 In and 1 O", "bonds_broken": "3 In–O", "bonds_made": "6 In–O"}, "saddle": {"its_unstable_mode_moves_most": "H", "hydrogen": [{"nearest_O_Å": 0.966, "next_O_Å": 2.27, "between_those_O_Å": 2.92, "nearest_O's_metals": "In at 2.17 Å (5 O), In at 2.25 Å (6 O), In at 2.56 Å (6 O), In at 2.59 Å (6 O)", "Bader_charge_e": 0.56}], "atoms_within_3.5_Å_of_the_moving_H_xyz": "H 0.00 0.00 0.00; O -0.19 -0.09 -0.94; O 1.60 -1.22 1.06; O -0.98 -0.06 2.09; O 1.57 1.78 0.26; In -2.27 -0.69 0.44; In 1.83 0.47 -1.50; In 1.27 0.61 2.05; O -1.20 -2.52 0.20; In -1.72 0.82 -2.32; In 0.24 -2.67 1.71; In -0.67 -2.43 -1.95; O -3.00 0.99 -0.62; O -2.40 -1.17 -1.91; O 1.76 -1.35 -2.50", "imaginary_wavenumber_cm⁻¹": 347}, "end": {"hydrogen_is": "a hydroxyl", "hydrogen": [{"nearest_O_Å": 0.97, "next_O_Å": 2.15, "between_those_O_Å": 2.8, "nearest_O's_metals": "In at 2.26 Å (5 O), In at 2.44 Å (6 O), In at 2.44 Å (6 O)", "Bader_charge_e": 0.54}]}, "end_over_the_start_eV": {"r²SCAN": -0.28, "HSE06": -0.26, "DD-PBE0": -0.26, "HISS": -0.27, "HSE06, relaxed": -0.25}, "barrier_eV": {"r²SCAN": 0.37, "HSE06": 0.33, "DD-PBE0": 0.34, "HISS": 0.29, "HSE06, relaxed": 0.32}, "barrier's_range_across_methods": {"eV": 0.07, "percent_of_their_mean": 22}, "repeats": [{"method": "Exact exchange with RPA correlation in our DFT code, on r²SCAN's orbitals, with a screening cutoff of 200 eV and at the same k-point and structures. The program warns of so coarse a mesh, but in one InGaZnO₄ cell a 2×2×2 one moved a level and two barriers by under 0.01 eV (about 1% of a barrier).", "barrier_eV": 0.34}], "zero-point_change_eV": -0.02, "other_saddles_that_slow_it": [{"over_r²SCAN's_highest_eV": {"r²SCAN": -0.13, "HSE06": -0.12, "DD-PBE0": -0.11, "HISS": -0.06}, "imaginary_wavenumber_cm⁻¹": 716, "zero-point_change_eV": -0.11, "prefactor_THz": {"100 °C": 44.0, "250 °C": 17.0, "400 °C": 10.0}}, {"over_r²SCAN's_highest_eV": {"r²SCAN": -0.14, "HSE06": -0.17, "DD-PBE0": -0.17, "HISS": -0.2}, "imaginary_wavenumber_cm⁻¹": 37, "zero-point_change_eV": 0.01, "prefactor_THz": {"100 °C": 0.7, "250 °C": 0.7, "400 °C": 0.69}}], "rates": {"100 °C": {"prefactor_THz": 14.0, "log10_of_the_rate_per_second": {"r²SCAN": 8.1, "HSE06": 8.6, "DD-PBE0": 8.6, "HISS": 9.1, "HSE06, relaxed": 8.8}, "range_in_decades": 1.1, "H's_rate_over_D's": 1.4}, "250 °C": {"prefactor_THz": 13.0, "log10_of_the_rate_per_second": {"r²SCAN": 9.3, "HSE06": 9.7, "DD-PBE0": 9.7, "HISS": 10.2, "HSE06, relaxed": 9.9}, "range_in_decades": 0.8, "H's_rate_over_D's": 1.3}, "400 °C": {"prefactor_THz": 13.0, "log10_of_the_rate_per_second": {"r²SCAN": 9.9, "HSE06": 10.3, "DD-PBE0": 10.3, "HISS": 10.6, "HSE06, relaxed": 10.4}, "range_in_decades": 0.7, "H's_rate_over_D's": 1.2}}, "notes": ["Its rates, and H's over D's (in r²SCAN), count the other saddles given too, while the barrier and the prefactor beside them are those of r²SCAN's highest alone. A height over it is from single points at both saddles, as the search left them, with spin tested only at a narrow gap. Relaxed HSE06 takes HSE06's."]}, {"hop": "the proton moves to another O", "saddles_on_the_way": 3, "H_moves_Å": [2.61], "film's_change": {"furthest_move": "In by 1.20 Å", "move_over_0.5_Å": "3 In and 2 O", "bonds_broken": "6 In–O", "bonds_made": "5 In–O"}, "saddle": {"its_unstable_mode_moves_most": "H", "hydrogen": [{"nearest_O_Å": 1.225, "next_O_Å": 1.23, "between_those_O_Å": 2.44, "nearest_O's_metals": "In at 2.18 Å (5 O), In at 2.20 Å (5 O), In at 2.58 Å (6 O)", "Bader_charge_e": 0.58}], "atoms_within_3.5_Å_of_the_moving_H_xyz": "H 0.00 0.00 0.00; O -0.33 1.09 -0.45; O 0.21 -1.19 0.25; In -1.10 -1.08 -1.60; In -1.98 1.11 1.02; In 1.63 1.90 0.01; O -2.48 -0.64 -0.03; O 2.35 0.28 1.30; In 2.36 -1.41 -0.13; O -0.50 1.02 2.57; O 2.49 0.51 -1.36; In 1.17 -0.70 2.69; In -1.45 -2.38 1.20; O 0.43 -1.11 -2.91", "imaginary_wavenumber_cm⁻¹": 928}, "end": {"hydrogen_is": "a hydroxyl", "hydrogen": [{"nearest_O_Å": 0.969, "next_O_Å": 2.37, "between_those_O_Å": 3.27, "nearest_O's_metals": "In at 2.23 Å (6 O), In at 2.23 Å (6 O), In at 2.43 Å (5 O)", "Bader_charge_e": 0.56}]}, "end_over_the_start_eV": {"r²SCAN": 0.04, "HSE06": -0.13, "DD-PBE0": -0.11, "HISS": -0.35, "HSE06, relaxed": -0.07}, "barrier_eV": {"r²SCAN": 0.43, "HSE06": 0.35, "DD-PBE0": 0.37, "HISS": 0.31, "HSE06, relaxed": 0.37}, "barrier's_range_across_methods": {"eV": 0.12, "percent_of_their_mean": 33}, "zero-point_change_eV": -0.09, "other_saddles_that_slow_it": [{"over_r²SCAN's_highest_eV": {"r²SCAN": -0.08, "HSE06": -0.09, "DD-PBE0": -0.1, "HISS": -0.14}, "imaginary_wavenumber_cm⁻¹": 69, "zero-point_change_eV": 0.03, "prefactor_THz": {"100 °C": 0.087, "250 °C": 0.095, "400 °C": 0.097}}], "rates": {"100 °C": {"prefactor_THz": 18.0, "log10_of_the_rate_per_second": {"r²SCAN": 6.2, "HSE06": 7.4, "DD-PBE0": 7.2, "HISS": 8.5, "HSE06, relaxed": 7.2}, "range_in_decades": 2.3, "H's_rate_over_D's": 1.2}, "250 °C": {"prefactor_THz": 6.3, "log10_of_the_rate_per_second": {"r²SCAN": 7.6, "HSE06": 8.4, "DD-PBE0": 8.3, "HISS": 9.2, "HSE06, relaxed": 8.3}, "range_in_decades": 1.7, "H's_rate_over_D's": 1.2}, "400 °C": {"prefactor_THz": 3.7, "log10_of_the_rate_per_second": {"r²SCAN": 8.3, "HSE06": 9.0, "DD-PBE0": 8.9, "HISS": 9.6, "HSE06, relaxed": 8.9}, "range_in_decades": 1.3, "H's_rate_over_D's": 1.2}}, "notes": ["Its rates, and H's over D's (in r²SCAN), count the other saddle given too, while the barrier and the prefactor beside them are those of r²SCAN's highest alone. A height over it is from single points at both saddles, as the search left them, with spin tested only at a narrow gap. Relaxed HSE06 takes HSE06's."]}, {"hop": "the proton moves to another O", "saddles_on_the_way": 3, "H_moves_Å": [1.31], "film's_change": {"furthest_move": "O by 1.07 Å", "move_over_0.5_Å": "4 O and 1 In", "bonds_broken": "5 In–O", "bonds_made": "6 In–O"}, "saddle": {"its_unstable_mode_moves_most": "H", "hydrogen": [{"nearest_O_Å": 1.18, "next_O_Å": 1.25, "between_those_O_Å": 2.38, "nearest_O's_metals": "In at 2.14 Å (4 O), In at 2.25 Å (5 O), In at 2.29 Å (6 O)", "Bader_charge_e": 0.59}], "atoms_within_3.5_Å_of_the_moving_H_xyz": "H 0.00 0.00 0.00; O 0.93 0.61 0.40; O -0.56 -0.92 -0.65; In 1.59 -0.99 -1.10; In 0.88 -0.59 2.17; In 0.41 2.31 -0.98; O 1.48 -2.13 0.93; O -1.52 1.74 1.67; O -1.51 1.69 -1.73; O 1.59 1.01 -2.18; O -1.30 -1.07 2.35; In -2.18 -1.90 0.42; In -1.86 -0.46 -2.30; In -2.86 1.62 0.13; O -3.31 -0.26 -0.66", "imaginary_wavenumber_cm⁻¹": 798}, "end": {"hydrogen_is": "a hydroxyl", "hydrogen": [{"nearest_O_Å": 0.987, "next_O_Å": 1.87, "between_those_O_Å": 2.8, "nearest_O's_metals": "In at 2.25 Å (6 O), In at 2.28 Å (6 O), In at 2.55 Å (5 O)", "Bader_charge_e": 0.59}]}, "end_over_the_start_eV": {"r²SCAN": 0.23, "HSE06": 0.15, "DD-PBE0": 0.16, "HISS": 0.07}, "barrier_eV": {"r²SCAN": 0.5, "HSE06": 0.42, "DD-PBE0": 0.43, "HISS": 0.39, "HSE06, relaxed": 0.45}, "barrier's_range_across_methods": {"eV": 0.11, "percent_of_their_mean": 26}, "zero-point_change_eV": -0.09, "rates": {"100 °C": {"prefactor_THz": 34.0, "log10_of_the_rate_per_second": {"r²SCAN": 6.8, "HSE06": 7.9, "DD-PBE0": 7.7, "HISS": 8.3, "HSE06, relaxed": 7.5}, "range_in_decades": 1.6, "H's_rate_over_D's": 4.2}, "250 °C": {"prefactor_THz": 12.0, "log10_of_the_rate_per_second": {"r²SCAN": 8.2, "HSE06": 9.0, "DD-PBE0": 8.9, "HISS": 9.3, "HSE06, relaxed": 8.8}, "range_in_decades": 1.1, "H's_rate_over_D's": 2.8}, "400 °C": {"prefactor_THz": 7.0, "log10_of_the_rate_per_second": {"r²SCAN": 9.1, "HSE06": 9.7, "DD-PBE0": 9.6, "HISS": 9.9, "HSE06, relaxed": 9.5}, "range_in_decades": 0.9, "H's_rate_over_D's": 2.3}}, "notes": ["At the end, relaxing in HSE06 led to another structure, with a move of 0.9 Å, so that has no value."]}]}, {"charge": "−1", "start": {"hydrogen_is": "H on metal", "hydrogen": [{"nearest_O_Å": 2.432, "its_metals": "In at 1.79 Å (5 O), In at 2.20 Å (5 O), In at 2.43 Å (5 O)", "Bader_charge_e": -0.42}]}, "search": "22 relaxations at neighbouring places, 12 NEBs and 16 saddles", "ionising": "It can give electrons to the conduction band, as it becomes a hydroxyl. In r²SCAN the lowest such way found has its top 0.80 eV over the start. That is only an upper bound, and has no rate, since the band lies well over its true edge at this k-point. That way is lower than any hop that was found at this charge, so in r²SCAN it would probably ionise first.", "hops": [{"hop": "H moves among the metals", "saddles_on_the_way": 2, "H_moves_Å": [3.46], "film's_change": {"furthest_move": "O by 1.35 Å", "move_over_0.5_Å": "1 O", "bonds_broken": "1 In–O", "bonds_made": "2 In–O"}, "saddle": {"its_unstable_mode_moves_most": "H", "hydrogen": [{"nearest_O_Å": 2.208, "its_metals": "In at 1.81 Å (5 O)", "Bader_charge_e": -0.38}], "atoms_within_3.5_Å_of_the_moving_H_xyz": "H 0.00 0.00 0.00; In 1.37 0.34 1.14; O -1.17 0.49 -1.81; O -0.16 -0.83 2.19; O 1.53 1.82 -0.48; In -1.90 0.58 1.55; In 0.77 0.88 -2.39; O 0.84 -2.53 -0.13; O -0.34 2.04 1.92; O -2.56 -1.24 0.56; In -0.92 -2.63 1.02; In -2.54 -1.08 -1.69; O 1.89 -1.00 -2.50; O 3.12 -0.81 0.68; O -1.33 -2.73 -1.47; In 0.29 3.45 0.46", "imaginary_wavenumber_cm⁻¹": 232}, "end": {"hydrogen_is": "H on metal", "hydrogen": [{"nearest_O_Å": 2.335, "its_metals": "In at 1.82 Å (6 O), In at 2.13 Å (6 O)", "Bader_charge_e": -0.42}]}, "end_over_the_start_eV": {"r²SCAN": 0.04, "HSE06": 0.03, "DD-PBE0": 0.03, "HISS": 0.03, "HSE06, relaxed": 0.01}, "barrier_eV": {"r²SCAN": 0.8, "HSE06": 0.84, "DD-PBE0": 0.84, "HISS": 0.94, "HSE06, relaxed": 0.85}, "barrier's_range_across_methods": {"eV": 0.13, "percent_of_their_mean": 16}, "repeats": [{"method": "Exact exchange with RPA correlation in our DFT code, on r²SCAN's orbitals, with a screening cutoff of 200 eV and at the same k-point and structures. The program warns of so coarse a mesh, but in one InGaZnO₄ cell a 2×2×2 one moved a level and two barriers by under 0.01 eV (about 1% of a barrier).", "barrier_eV": 0.88}], "zero-point_change_eV": -0.05, "rates": {"100 °C": {"prefactor_THz": 76.0, "log10_of_the_rate_per_second": {"r²SCAN": 3.0, "HSE06": 2.6, "DD-PBE0": 2.6, "HISS": 1.2, "HSE06, relaxed": 2.5}, "range_in_decades": 1.8, "H's_rate_over_D's": 1.3}, "250 °C": {"prefactor_THz": 63.0, "log10_of_the_rate_per_second": {"r²SCAN": 6.1, "HSE06": 5.7, "DD-PBE0": 5.7, "HISS": 4.8, "HSE06, relaxed": 5.7}, "range_in_decades": 1.3, "H's_rate_over_D's": 1.3}, "400 °C": {"prefactor_THz": 58.0, "log10_of_the_rate_per_second": {"r²SCAN": 7.8, "HSE06": 7.5, "DD-PBE0": 7.5, "HISS": 6.8, "HSE06, relaxed": 7.4}, "range_in_decades": 1.0, "H's_rate_over_D's": 1.2}}}, {"hop": "H moves among the metals", "saddles_on_the_way": 1, "H_moves_Å": [3.6], "film's_change": {"furthest_move": "O by 1.12 Å", "move_over_0.5_Å": "5 O and 1 In", "bonds_broken": "7 In–O", "bonds_made": "7 In–O"}, "saddle": {"its_unstable_mode_moves_most": "H", "hydrogen": [{"nearest_O_Å": 2.104, "its_metals": "In at 1.71 Å (5 O), In at 2.21 Å (5 O)", "Bader_charge_e": -0.37}], "atoms_within_3.5_Å_of_the_moving_H_xyz": "H 0.00 0.00 0.00; In 0.55 -1.59 0.31; O -0.66 0.95 -1.76; In -0.06 2.19 -0.21; O -1.39 1.21 1.27; O 2.39 -0.42 -0.76; In 1.11 0.09 -2.34; O -1.46 -1.77 1.31; O 1.39 -0.63 2.17; In -2.71 -0.29 0.36; O 0.36 -1.87 -2.09; O 1.46 2.06 1.31; In 0.11 1.20 2.86; O 1.55 2.32 -1.88; In 3.10 0.34 1.37; O -2.92 -0.51 -1.78", "imaginary_wavenumber_cm⁻¹": 111}, "end": {"hydrogen_is": "H on metal", "hydrogen": [{"nearest_O_Å": 2.355, "its_metals": "In at 1.80 Å (5 O), In at 2.24 Å (5 O), In at 2.40 Å (5 O)", "Bader_charge_e": -0.43}]}, "end_over_the_start_eV": {"r²SCAN": 0.97, "HSE06": 0.87, "DD-PBE0": 0.88, "HISS": 0.86, "HSE06, relaxed": 0.87}, "barrier_eV": {"r²SCAN": 1.36, "HSE06": 1.36, "DD-PBE0": 1.36, "HISS": 1.45}, "barrier's_range_across_methods": {"eV": 0.09, "percent_of_their_mean": 6}, "zero-point_change_eV": -0.01, "rates": {"100 °C": {"prefactor_THz": 160.0, "log10_of_the_rate_per_second": {"r²SCAN": -4.1, "HSE06": -4.2, "DD-PBE0": -4.2, "HISS": -5.3}, "range_in_decades": 1.2, "H's_rate_over_D's": 0.9}, "250 °C": {"prefactor_THz": 180.0, "log10_of_the_rate_per_second": {"r²SCAN": 1.2, "HSE06": 1.2, "DD-PBE0": 1.2, "HISS": 0.3}, "range_in_decades": 0.8, "H's_rate_over_D's": 1.0}, "400 °C": {"prefactor_THz": 190.0, "log10_of_the_rate_per_second": {"r²SCAN": 4.1, "HSE06": 4.1, "DD-PBE0": 4.1, "HISS": 3.5}, "range_in_decades": 0.7, "H's_rate_over_D's": 1.0}}, "notes": ["At the saddle, relaxing in HSE06 led to another structure, with a move of 0.6 Å, so that has no value."]}]}], "note_on_the_runs": "A run of rough relaxations has up to four, with the time of all and the steps of the longest.", "run_times": ["rough r²SCAN relaxations of a search, in our DFT code, 21 runs (157 atoms): 98 to 1,536 s each on 4 vCPUs (AMD EPYC, Intel Xeon).", "rough r²SCAN bands, with their saddles and descents, in our DFT code, 119 runs (157 atoms): 174 to 5,500 s each on 4 vCPUs (AMD EPYC, Intel Xeon).", "r²SCAN saddle search and single point, in our DFT code, 6 runs (157 atoms): 318 to 1,130 s each on 8 vCPUs (AMD EPYC, Intel Xeon).", "single points in HSE06, DD-PBE0, HISS, with the search for lower states, in our DFT code, 10 runs (157 atoms): 45 to 84 s each on one H100.", "HSE06 saddle search and single point, in our DFT code, 5 runs (157 atoms): 33 to 57 s each on one H100.", "r²SCAN relaxation and single point, in our DFT code, 5 runs (157 atoms): 233 to 1,060 s each on 8 vCPUs (AMD EPYC, Intel Xeon).", "HSE06 relaxation and single point, in our DFT code, 5 runs (157 atoms): 25 to 43 s each on one H100.", "the whole cell's rough r²SCAN force constants, by finite differences, in our DFT code, 12 runs (157 atoms): 155 to 237 s each on one H100.", "single point with r²SCAN, then the RPA, in our DFT code, 4 runs (157 atoms): 86 to 94 s each on one H100.", "single points in r²SCAN, HSE06, DD-PBE0, HISS, with the search for lower states, in our DFT code, 8 runs (157 atoms): 45 to 74 s each on one H100."]}